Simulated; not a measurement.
{"formula": "AuAlBr5", "space_group": "C2/c", "property": "optical response and colour of a metal", "method": {"name": "r²SCAN+rVV10", "program": "dft", "known_error": "In our tests on 21 metals, its reflectance near 633 nm missed the measured one by 4 percentage points in the median, but by 19 to 28 in copper, TiN and AuAl₂, and in an earlier test by 38 in VN."}, "notes": ["The spectrum is that of independent particles, without local fields or spin–orbit coupling. The free electrons' damping isn't calculated, but taken as 0.1 eV. The transitions between bands are smeared by 0.1 eV, and their lifetimes, which would smooth peaks and dips, are left out.", "A reflectance is a flat surface's at normal incidence, and the colour is that of its mirror reflection in daylight. They and ε are means over polarisations. The film is free-standing and has that mean ε, and the sunlight is AM1.5G. The sphere is far smaller than the wavelength, and a value for a range is a mean over photon energy. The dip is the lowest clear local minimum from 390 to 750 nm, and its place is only rough.", "The lowest plasmon is taken as the first energy at which ε₁ rises through zero with an ε₂ under 2, or under 5 if that zero is sharp. The strongest peak of energy loss can lie far higher."], "caution": "Some of these results are doubtful; see the notes after them.", "structure": {"cell": {"a": 9.4, "b": 10.607, "c": 9.489, "beta": 113.09}, "sites": [["Au", "4c", 0.25, 0.25, 0], ["Al", "4e", 0, 0.19, 0.25], ["Br", "4e", 0, 0.7135, 0.25], ["Br", "8f", 0.1165, 0.3495, 0.1511], ["Br", "8f", 0.1655, 0.0775, 0.4472]], "relaxed_in": "r²SCAN+rVV10", "starting_structure": "a calculated one from the Alexandria database"}, "values": {"unscreened_plasma_energy_of_free_electrons_eV": 1.74, "least_unscreened_plasma_energy_over_polarisations_eV": 0.08, "polarisation_of_plasmon_and_onset": "in the direction in which the crystal conducts best", "lowest_plasmon_eV": 2.03, "interband_onset_eV": null, "width_of_clear_window_above_plasmon_eV": 0.0, "reflectance_percent": {"450 nm": 11, "550 nm": 9, "633 nm": 16, "650 nm": 17}, "permittivity_at_633_nm": {"ε1": 2.6, "ε2": 0.92}, "dip_in_reflectance": {"wavelength_nm": 540, "reflectance_percent": 8}, "interband_ε2": {"0.5 eV": 0.6, "0.75 eV": 0.14, "1 eV": 0.23, "1.25 eV": 0.9, "1.5 eV": 0.99, "2 eV": 0.83, "3 eV": 0.55, "5 eV": 0.97}, "colour_CIELAB": {"L*": 38, "a*": 13, "b*": -3, "C*": 14}, "sunlight_absorbed_by_an_opaque_piece_percent": 77, "daylight_through_a_10_nm_film_percent": 93, "width_of_hyperbolic_range_eV": 1.21, "absorption_of_a_small_sphere_in_water_um2_per_um3": {"400 to 700 nm": 4.7, "700 to 1350 nm": 14}, "mean_interband_ε2_from_800_to_2500_nm": 0.53}, "ground_state": {"method": "r²SCAN+rVV10", "program": "dft", "energy_above_hull_meV_per_atom": 60, "magnetic_order": "none"}, "notes_on_the_results": {"notes": ["The free electrons' plasma energy is 1.74 eV (2.9 at 54° from c, 0.7 at 30° from a and 0.1 along b). The plasmon is given for light polarised in the direction in which the crystal conducts best. With the transitions between bands, the lowest plasmon lies at 2.03 eV, where that polarisation's ε₁ rises through zero and ε₂, with the free electrons' part, is 1.1.", "Up to 8 eV, the mean ε₂ of the transitions between bands has local peaks of 1.1 at 1.7 eV and 2.9 at 3.5 eV. For light polarised in the direction in which the crystal conducts best, the ε₂ of the transitions between bands is already over 1 at 0.3 eV, the lowest energy that is looked at, so no onset is given. But it falls under 1 higher up. Counting only energies below 5 eV, it stays there longest from 2.05 eV, and that stretch ends at 3.03 eV. It is over 1 at the plasmon, so no clear window, in which it would stay under 1, opens there.", "At 633 nm, by axis, ε is −0.31 + 1.3i at 55° from c, 3.7 + 0.34i along b and 4.5 + 1.1i at 32° from a. Depending on the polarisation, the reflectance runs from 10 to 24%, a contrast of 14 points.", "Between 0.5 and 5 eV, a small sphere of it in water absorbs with its most prominent peak at 1.30 eV, where its cross-section for each volume is 28 μm² per μm³ and ε is −3.6 + 1.7i for the polarisation that absorbs most. The sphere's plasmon needs ε₁ near −3.5 and a small ε₂.", "From 0.3 eV, the lowest energy that is looked at, to 1.51 eV the crystal is hyperbolic: ε₁ is negative for one polarisation and positive for another, and in both larger in size than ε₂. The loss matters least at 0.88 eV, where ε is −15 + 1.4i at 56° from a and 4.0 + 0.10i along b. Its upper end is set by the negative ε₁, and just beyond it ε is −1.9 + 1.9i at 56° from a.", "Local fields would change ε most for light polarised perpendicular to its layers. Its free electrons move almost only along one direction. Such a metal often opens a gap by a Peierls distortion, which needs a larger cell or less symmetry than the relaxation allows.", "The remaining notes are on the crystal's structure and ground state.", "The ground state's bands, in r²SCAN+rVV10, touch or overlap only slightly, and that functional can close a real gap."]}, "run_times": {"this_property": ["r²SCAN+rVV10 single point with independent-particle optics (14 atoms, 100 k-points, 175 bands, k·p interpolation between the k-points): 56 s on 16 vCPUs (Intel Xeon)."]}}